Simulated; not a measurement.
{"material": "amorphous Co₈₃Nb₁₂Ta₅", "nominal_atomic_percent": {"Co": 83.0, "Nb": 12.0, "Ta": 5.0}, "how_its_cells_were_made": "The learned potential PET-OMat-S 1.0 cooled 4 melts of about 100 atoms (starting temperature 1700 to 2000 K) at 14 to 47 K/ps, with its pressure corrected to DFT's, to 45% of their starting temperature, and then to 300 K in a few ps. VASP, in r²SCAN at one k-point, with collinear spin from a ferromagnetic start, then relaxed each glass's atoms and volume at 0 K. So fast a quench leaves more disorder than a real glass has, and the composition may really crystallise or unmix.", "cell": "Number 2 of 4. One cell's values scatter about the glass's.", "atoms_in_the_cell": {"Co": 83, "Nb": 12, "Ta": 5}, "structure": {"method": "A learned potential's quench, relaxed in r²SCAN by VASP.", "cubic_cell_side_angstrom": 10.639, "positions_angstrom": {"Co": [[3.08, 9.88, 5.73], [0.85, 3.0, 5.33], [1.76, 7.54, 9.56], [6.47, 0.34, 1.56], [7.67, 0.41, 7.21], [8.54, 9.25, 4.86], [4.9, 3.23, 4.52], [6.57, 6.92, 2.75], [8.94, 10.03, 0.76], [2.27, 9.24, 3.48], [5.22, 1.09, 6.34], [1.13, 4.53, 3.27], [4.18, 2.21, 1.73], [1.55, 0.77, 4.27], [2.98, 7.92, 1.06], [4.48, 6.46, 1.81], [8.35, 6.13, 1.52], [8.73, 8.45, 2.42], [7.99, 2.42, 8.97], [10.58, 5.57, 9.49], [8.95, 4.28, 8.15], [8.38, 4.37, 10.39], [2.41, 1.63, 10.31], [8.36, 0.35, 2.9], [9.36, 3.84, 5.73], [5.68, 4.36, 2.39], [1.92, 2.65, 7.75], [0.04, 9.3, 9.63], [8.29, 2.6, 3.97], [3.39, 4.54, 2.73], [5.85, 9.9, 8.4], [9.31, 0.61, 9.32], [1.18, 0.8, 6.57], [7.12, 0.35, 10.0], [3.96, 5.87, 7.69], [0.92, 0.66, 8.8], [0.45, 4.48, 7.27], [3.55, 8.33, 7.76], [0.34, 5.77, 5.11], [4.73, 0.6, 10.3], [2.56, 2.62, 3.55], [5.87, 1.75, 8.44], [4.42, 8.2, 3.68], [4.82, 5.79, 4.08], [6.91, 0.73, 4.75], [1.93, 7.71, 5.48], [9.95, 2.13, 7.45], [4.36, 3.29, 7.19], [5.61, 5.13, 6.2], [6.36, 2.16, 2.91], [8.67, 6.84, 4.15], [10.18, 4.36, 1.23], [4.07, 2.78, 9.46], [6.31, 5.63, 0.42], [9.63, 7.48, 0.17], [1.88, 3.2, 1.23], [4.13, 7.19, 5.8], [2.32, 6.74, 3.34], [4.18, 6.53, 10.01], [3.08, 1.92, 5.77], [4.32, 8.83, 9.87], [2.16, 0.68, 1.99], [9.8, 9.98, 7.34], [7.92, 3.85, 1.98], [0.09, 8.05, 3.86], [6.58, 9.25, 3.33], [8.66, 1.88, 0.78], [10.0, 7.5, 8.33], [8.1, 6.44, 9.32], [9.42, 4.65, 3.59], [10.47, 6.41, 2.44], [6.53, 7.2, 5.13], [0.31, 0.67, 0.6], [1.51, 6.57, 7.43], [1.37, 9.12, 7.6], [0.54, 9.63, 5.37], [2.31, 9.93, 10.26], [8.26, 9.01, 9.24], [7.13, 4.83, 4.29], [7.9, 8.44, 7.03], [10.11, 7.71, 6.1], [4.11, 4.41, 0.46], [10.51, 10.3, 3.07]], "Nb": [[0.05, 2.96, 9.83], [4.27, 9.79, 1.64], [6.14, 4.57, 8.71], [1.66, 5.77, 0.87], [9.5, 1.02, 5.27], [6.67, 8.3, 0.46], [5.69, 9.36, 5.9], [0.8, 8.74, 1.4], [4.37, 0.6, 3.89], [10.49, 2.29, 2.65], [8.18, 5.92, 6.58], [2.8, 4.74, 5.59]], "Ta": [[5.95, 7.34, 8.22], [2.45, 4.66, 9.03], [3.45, 0.39, 8.05], [7.13, 2.94, 6.35], [6.26, 2.76, 0.29]]}}, "density": {"method": "The volume that VASP's r²SCAN gave after the learned potential's quench.", "known_error": "Against 31 measured amorphous metals it was 3% high on average, and its root-mean-square error in a change was 9%.", "g_per_cm3": 9.53}}